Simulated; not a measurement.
{"formula": "Sr2HfTiO6", "space_group": "Fm-3m", "property": "elastic stiffness", "method": {"name": "r²SCAN, from the stresses under strains of about 1% with the atoms relaxed, at 0 K", "program": "dft", "known_error": "In our tests of r²SCAN on semiconductors and insulators without moments, the bulk modulus was typically 6% from the measured one (167 crystals), and the shear modulus 4%, mostly too high (57)."}, "notes": ["The constants are the independent ones, in Voigt's notation.", "The first three moduli are a polycrystal's, as Hill's means of Reuss's and Voigt's bounds, and they give the sound speeds and the Debye temperature. The hydrostatic bulk modulus is a single crystal's, in the limit of zero pressure. The minimum conductivity is Cahill's estimate of what vibrations alone would carry in the same solid fully disordered, at high temperature, and isn't the crystal's.", "An elastically stable crystal can still have unstable vibrations.", "The values leave out spin–orbit coupling.", "The remaining notes are on the crystal's structure and ground state.", "In a wide-gap oxide of Ti, V, Nb, Ta, Mo or W, the gap in r²SCAN is typically 0 to 15% below the measured edge of absorption, by our tests."], "values": {"bulk_modulus_GPa": 182, "shear_modulus_GPa": 110, "young_modulus_GPa": 275, "poisson_ratio": 0.25, "elastically_stable": true, "elastic_constants_GPa": {"C11": 355, "C12": 95.4, "C44": 98.6}, "density_g_per_cm3": 6.41, "hydrostatic_bulk_modulus_GPa": 182, "bulk_modulus_bounds_GPa": [182, 182], "shear_modulus_bounds_GPa": [109, 111], "universal_anisotropy_index": 0.09, "bulk_over_shear_modulus": 1.65, "young_moduli_along_x_y_z_GPa": [314, 314, 314], "linear_compressibilities_along_x_y_z_per_TPa": [1.83, 1.83, 1.83], "longitudinal_sound_speed_km_per_s": 7.16, "transverse_sound_speed_km_per_s": 4.14, "mean_sound_speed_km_per_s": 4.6, "debye_temperature_K": 584, "minimum_lattice_thermal_conductivity_W_per_m_K": 1.6}, "structure": {"cell": {"a": 8.02}, "sites": [["Sr", "8c", 0.25, 0.25, 0.25], ["Hf", "4a", 0, 0, 0], ["Ti", "4b", 0.5, 0.5, 0.5], ["O", "24e", 0.2565, 0, 0]], "relaxed_in": "r²SCAN", "starting_structure": "a calculated one from the Alexandria database"}, "ground_state": {"method": "r²SCAN", "program": "dft", "energy_above_hull_meV_per_atom": 23, "magnetic_order": "none"}, "run_times": {"this_property": ["r²SCAN relaxation in a fixed cell for the elastic constants, 2 runs (10 atoms, 5×5×5 k-mesh): 15 s (3 steps) and 16 s (4 steps) on 4 vCPUs (AMD EPYC)."]}}